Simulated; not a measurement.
{"formula": "RbLi2Br3", "space_group": "Immm", "property": "effective masses", "method": {"name": "r²SCAN+rVV10 without spin–orbit coupling or phonons, as the bare bands' conductivity masses, averaged over each edge's carriers at 300 K", "program": "The DFT code and BoltzTraP2 26.3.1", "known_error": "In our tests against HSE06 with spin–orbit coupling, r²SCAN's mean masses were 8% off for the electrons of 12 semiconductors and 13% off for the holes of nine, which were mostly too light."}, "notes": ["A carrier's mass is the harmonic mean over directions.", "The distance to the next band is the least at one k-point, among the states within 0.1 eV of the edge.", "The remaining notes are on the crystal's structure and ground state.", "The gap of a halide in r²SCAN+rVV10 is typically 25 to 35% too narrow, by our tests."], "structure": {"cell": {"a": 4.346, "b": 5.566, "c": 13.336}, "sites": [["Rb", "2a", 0, 0, 0], ["Li", "4i", 0, 0, 0.3092], ["Br", "2c", 0.5, 0.5, 0], ["Br", "4j", 0.5, 0, 0.2057]], "relaxed_in": "r²SCAN+rVV10", "starting_structure": "a calculated one, made by putting other elements into a structure from the Materials Project or the Crystallography Open Database and relaxing it with the learned potential PET-OMat"}, "values": {"electron_mass_mₑ": 0.37, "electron_masses_by_direction_mₑ": {"along a": 0.36, "along c": 0.37, "along b": 0.39}, "electron_density_of_states_mass_mₑ": 0.37, "effective_density_of_conduction_states_at_300_K_per_cm3": 5.6e+18, "conduction_bottom_at": "Γ", "distance_to_the_next_conduction_band_eV": 1.53, "hole_mass_mₑ": 1.2, "hole_masses_by_direction_mₑ": {"along b": 0.7, "along c": 1.6, "along a": 2.0}, "hole_density_of_states_mass_mₑ": 1.2, "effective_density_of_valence_states_at_300_K_per_cm3": 3.3e+19, "valence_top_at": "Γ", "distance_to_the_next_valence_band_eV": 0.35}, "ground_state": {"method": "r²SCAN+rVV10", "program": "dft", "energy_above_hull_meV_per_atom": 6, "magnetic_order": "none"}, "run_times": {"this_property": ["r²SCAN+rVV10 single point with band energies, 2 runs (6 atoms, 64 k-points): 10 s (bands at 65 k-points) and 14 s (bands at 49 k-points) on 4 vCPUs (Intel Xeon).", "r²SCAN+rVV10 single point with band energies, 4 runs (6 atoms, 64 k-points): from 4 s (bands at 269 k-points) to 15 s (bands at 320 k-points) on 16 vCPUs, summing to 28 s.", "BoltzTraP2, band interpolation and Boltzmann transport (6 atoms, 4 bands, 622 irreducible k-points): 31 s on 4 vCPUs (AMD EPYC).", "Together these used 11 vCPU-minutes."]}}